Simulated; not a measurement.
{"formula": "Ba2CeO4", "space_group": "I4/mmm", "property": "relaxed structure and formation energy", "method": {"name": "r²SCAN", "program": "dft", "known_error": "On oxides and halides in our tests, it missed measured formation enthalpies by 0.07 eV per atom and volumes by 1% on average. Its competing phases and elements may have used any of our builds. Put on one zero, their energies agreed within 0.13 meV per atom in nine of ten, but about one magnetic run in fifty ended in another state."}, "notes": ["A learned potential took the relaxation's first steps, and DFT finished it. No distortion of lower symmetry was looked for, except any that an order of spins or orbitals brings, so the crystal may be unstable against one.", "The hull is built from a list of measured and predicted phases of these elements, in the same method. Most of those were relaxed by a learned potential and then loosely by DFT, which in a few left the potential's cell as it was.", "A label such as O1 counts that element's sites, in the structure's order.", "The formation energy is relative to bcc Ba, fcc Ce and O₂ molecules.", "The gap in r²SCAN is typically 20 to 30% too narrow, by our tests."], "values": {"formation_energy_eV_per_atom": -3.222, "energy_above_hull_meV_per_atom": 26, "cohesive_energy_eV_per_atom": 5.99, "band_gap_eV": 2.75, "gap_is_direct": true, "least_direct_gap_eV": 2.75, "density_g_per_cm3": 5.97, "volume_Å3_per_atom": 19.02, "magnetic_order": "none", "dimensions_of_bonding": 3, "is_polar": false, "nearest_neighbours_Å": {"Ce–O": 2.22, "Ba–O": 2.51}, "neighbours": {"Ba": "9 O (1 at 2.51, 4 at 2.98 and 4 at 3.15 Å)", "Ce": "6 O (4 at 2.22 and 2 at 2.25 Å) [CeO₆ octahedron]", "O1": "2 Ce at 2.22 Å (180° apart) and 4 Ba at 2.98 Å", "O2": "1 Ce at 2.25 Å and 5 Ba (1 at 2.51 and 4 at 3.15 Å)"}, "shortest_distances_of_other_pairs_Å": {"Ba–Ce": 3.72, "Ba–Ba": 3.97}, "lowest_mixture_of_other_formulas": [{"formula": "BaCeO3", "space_group": "Pnma", "share_of_atoms": 0.714, "formation_energy_eV_per_atom": -3.428, "structure_is_from": "the Materials Project"}, {"formula": "BaO", "space_group": "Fm-3m", "share_of_atoms": 0.286, "formation_energy_eV_per_atom": -2.759, "structure_is_from": "the Materials Project"}], "energy_above_that_mixture_meV_per_atom": 15}, "structure": {"cell": {"a": 4.444, "c": 13.485}, "sites": [["Ba", "4e", 0, 0, 0.353], ["Ce", "2a", 0, 0, 0], ["O", "4c", 0, 0.5, 0], ["O", "4e", 0, 0, 0.1667]], "relaxed_in": "r²SCAN", "before_relaxation": {"source": "a calculated one from the Alexandria database", "space_group": "I4/mmm", "cell": {"a": 4.476, "c": 13.634}, "sites": [["Ba", "4e", 0, 0, 0.3534], ["Ce", "2a", 0, 0, 0], ["O", "4c", 0, 0.5, 0], ["O", "4e", 0, 0, 0.1654]]}}, "notes_on_the_results": {"notes": ["Through its 9 O, Ba shares faces with 5 Ba and 4 Ce, edges with 4 Ba, and corners with 8 Ba and 1 Ce. Through its 6 O, Ce shares faces with 8 Ba, and corners with 2 Ba and 4 Ce (Ce–O–Ce 180°).", "The crystal lies 26 meV per atom above another structure of this formula, one built by analogy with a form of Sr₂CeO₄, in space group Pbam. That structure has a formation energy of −3.248 eV per atom and 18.5 Å³ per atom, and is listed with 14 atoms in its primitive cell. On its own mesh of k-points, that structure's gap is 2.6 eV in r²SCAN.", "No moments survive from a start with parallel spins.", "The band gap is direct, at the zone-boundary point k = (0, 0, 1). The valence bands are as high at a point near k = (0.17, 0, 1), to within 0.01 eV. Here k is in the reciprocal axes of the conventional cell."]}, "run_times": {"relaxation_and_ground_state": ["The learned potential PET-MAD, first guess at the structure, which DFT may not use (7 atoms): 10 s on 4 vCPUs (AMD EPYC).", "r²SCAN single point, 2 runs (7 atoms): 5 s (288 k-points) and 6 s (75 k-points, spin-polarised) on 4 vCPUs (AMD EPYC).", "r²SCAN relaxation (7 atoms, 75 k-points, 6 steps): 6 s on 4 vCPUs (AMD EPYC).", "r²SCAN single point with band energies, 2 runs (7 atoms, 75 k-points): 5 s (bands at 6 k-points) and 6 s (bands at 55 k-points) on 4 vCPUs (AMD EPYC).", "Together these used 2.5 vCPU-minutes."]}}